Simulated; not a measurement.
{"formula": "ZrSnS3", "space_group": "Pnma", "property": "point defect", "of": {"defect": "S vacancy", "site": ["S", "4c", 0.2719, 0.25, 0.2167]}, "method": {"name": "DD-RSH-CAM supercell at one k-point, with the atoms held where r²SCAN+rVV10 left them after a search in PBEsol, and corrected for its size", "program": "VASP 6.6.1, with our DFT code for the band gap and the permittivities, and pydefect 0.10.1 for the correction", "known_error": "Seven anion vacancies' levels were 0.2 eV from measured ones on average."}, "notes": ["Charges from +2 to 0 were calculated, in a supercell of 60 atoms whose images lie 10.0 Å apart. There, at one mean-value k-point, away from Γ, VASP relaxed nine defect structures with PBEsol, and then, with r²SCAN+rVV10, the best at each charge that the defect held. A relaxation stops, often at its first step in the second functional, once it is predicted to gain under 4 meV more in the first or 8 meV in the second, and that gain is counted. One that runs out of steps may have up to 50 meV left. The size correction (after Kumagai and Oba) uses a static permittivity of 16 to 31 by axis. Of three sites it is on the one that is lowest at a charge of +2, by 0.18 and 0.38 eV in PBEsol. Its other charges were started only there, and on another site its levels may differ.", "VASP then ran DD-RSH-CAM on four of the defect's structures and on the perfect cell, with the atoms held. Those are the states that were stable in r²SCAN or might become so, and the hybrid hasn't tested any other charge. The valence-band top is the perfect cell's highest level, moved by r²SCAN's step from its k-point to the true top, and the gap of 1.6 eV is DD-RSH-CAM's by our DFT code. These values leave out spin–orbit coupling, which hardly changes the ground state's gap. DD-RSH-CAM's share of exact exchange falls from 100% at short range to 12% at long range, which is the inverse of the crystal's electronic permittivity, and is half way between at 0.4 Å. Where a band edge is made of d levels whose shell isn't full, DD-RSH-CAM's gap can be far too wide: by 1 to 3 eV in the monoxides from MnO to NiO (Liu et al., 2020, J. Phys.: Condens. Matter 32, 015502). In our tests it is 0.7 eV too wide in TiO₂, whose shell is empty, and in LiCoO₂, whose cobalt has no moment, it is 6.5 eV where HSE06 gives 4.2.", "The remaining notes are on the crystal's structure and ground state.", "The gap in r²SCAN+rVV10 is typically 20 to 30% too narrow, by our tests."], "caution": "Some of these results are doubtful; see the notes after them.", "structure": {"cell": {"a": 9.303, "b": 3.728, "c": 13.83}, "sites": [["Zr", "4c", 0.1622, 0.25, 0.0484], ["Sn", "4c", 0.0445, 0.25, 0.6715], ["S", "4c", 0.0113, 0.25, 0.8921], ["S", "4c", 0.1702, 0.25, 0.4928], ["S", "4c", 0.2719, 0.25, 0.2167]], "relaxed_in": "r²SCAN+rVV10", "starting_structure": "a measured one from the Crystallography Open Database"}, "values": {"host_band_gap_eV": 1.64, "stable_charges": [2, 1, 0], "further_charges_may_be_stable": true, "transition_levels": [{"charges": "+2/+1", "above_valence_band_eV": 1.01, "below_conduction_band_eV": 0.64}, {"charges": "+1/0", "above_valence_band_eV": 1.15, "below_conduction_band_eV": 0.49}]}, "ground_state": {"method": "r²SCAN+rVV10", "program": "our DFT code", "energy_above_hull_meV_per_atom": 0, "magnetic_order": "none"}, "notes_on_the_results": {"notes": ["As the Fermi level rises through the gap, the defect's charge goes from +2 to +1, then 0. (+2/+1) lies 1.01 eV above the valence-band top and 0.64 eV below the conduction-band bottom. (+1/0) lies 1.15 eV above the valence-band top and 0.49 eV below the conduction-band bottom. No negative state was found to be stable in the gap.", "Counting from the valence-band top, the study from r²SCAN+rVV10's energies, in HSE06's gap of 1.5 eV, has (+2/+1) at 0.84 eV; (+1/0) at 1.01 eV. That puts (+2/+1) 0.69 eV and (+1/0) 0.51 eV below HSE06's conduction-band bottom.", "At a charge of +2, its nearest Zr (at first 2.54 Å away) moves about 0.35 Å outwards, and its 2 nearest Sn (at first 2.60 Å away) move about 0.55 Å outwards. At a charge of +1, with one unpaired electron and 66% of the atoms' spin on two Sn, its nearest Zr (at first 2.54 Å away) moves about 0.3 Å outwards, and its 2 nearest Sn (at first 2.60 Å away) move about 0.05 Å inwards. At a charge of 0, its nearest Zr (at first 2.54 Å away) moves about 0.25 Å outwards, and its 2 nearest Sn (at first 2.60 Å away) move about 0.25 Å inwards.", "No run was made at a negative charge, since the search stops where PBEsol shows no level of the defect's own for more electrons, so such a state isn't ruled out.", "The charge +1 is stable by only 0.07 eV, which is within this method's error, so it may not be stable at all."]}, "run_times": {"this_property": ["Our DFT code, r²SCAN DFPT permittivity and Born charges with their ground state (20 atoms, 60 k-points, further k-points of its own for the field's response): 95 s on 16 vCPUs (AMD EPYC).", "Our DFT code, RPA@r²SCAN dielectric matrix at one q-point with its ground state (20 atoms, 3 k-points, 2,001 empty bands, 150 eV screening cutoff): 86 s on 16 vCPUs (AMD EPYC).", "Our DFT code, DD-RSH-CAM single point (20 atoms, 32 k-points): 1.9 min on 32 vCPUs (AMD EPYC).", "Our DFT code, DD-RSH-CAM's screened stand-in single point with band energies (20 atoms, 32 k-points, bands at 3 k-points): 2.8 min on 32 vCPUs (AMD EPYC).", "Our DFT code, r²SCAN single point, 2 runs (20 atoms): 8 s (20 k-points) and 48 s (84 k-points) on 4 vCPUs.", "Our DFT code, r²SCAN single point with band energies (20 atoms, 20 k-points, bands at 93 k-points): 15 s on 16 vCPUs (AMD EPYC).", "Our DFT code, r²SCAN single point with band energies (20 atoms, 20 k-points, bands at 14 k-points): 28 s on 4 vCPUs (Intel Xeon).", "Our DFT code, HSE06 single point with band energies (20 atoms, 32 k-points, bands at 3 k-points): 2.9 min on 32 vCPUs (AMD EPYC).", "Our DFT code, r²SCAN single point with band energies (20 atoms, 48 k-points, bands at 4 k-points): 16 s on 4 vCPUs (AMD EPYC).", "Our DFT code, r²SCAN DFPT Γ-point phonons, permittivity and Born charges with their ground state (20 atoms, 60 k-points, further k-points of its own for the field's response): 2.4 min on 16 vCPUs (AMD EPYC).", "pydefect, finite-size charge corrections, 14 runs: 2 to 4 s each on 4 vCPUs (AMD EPYC), summing to 36 s.", "Its runs, timed or not, include those on the perfect crystal, and the semilocal search for the defect's structures."]}}